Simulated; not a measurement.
{"formula": "B6As", "space_group": "R-3m", "property": "quasiparticle band gap", "method": {"name": "G₀W₀ from r²SCAN, without phonons or spin–orbit coupling, but for the values that name the coupling", "program": "dft", "known_error": "In our tests on 44 semiconductors without heavy atoms, none an oxide, G₀W₀ from r²SCAN missed the measured band gap by 0.15 eV on average, and was more often too wide."}, "notes": ["For the gap with spin–orbit coupling, each band edge is moved as the coupling moves it in r²SCAN.", "The DFT code gives the quasiparticle levels, and our own scripts extrapolate them in plane waves and k-points and interpolate them onto a denser mesh of k-points.", "Coordinates of k are in the reciprocal axes of the conventional cell."], "structure": {"cell": {"a": 6.132, "c": 11.896}, "sites": [["B", "18h", 0.1033, 0.8967, 0.3816], ["B", "18h", 0.1503, 0.8497, 0.5279], ["As", "6c", 0, 0, 0.1004]], "relaxed_in": "r²SCAN", "starting_structure": "a calculated one from the Materials Project"}, "values": {"band_gap_eV": 3.57, "gap_type": "indirect", "valence_top_at": "zone-boundary point k = (0, 0, 1.5)", "conduction_bottom_at": "zone-boundary point k = (0.5, 0, 0.5)", "least_direct_gap_eV": 3.73, "least_direct_gap_at": "zone-boundary point k = (0, 0, 1.5)", "numerical_error_eV": 0.07, "quasiparticle_weight_at_valence_top": 0.8, "quasiparticle_weight_at_conduction_bottom": 0.82, "gap_between_the_same_states_in_r²SCAN_eV": 2.87, "gap_between_the_same_states_with_bare_exchange_eV": 8.4, "band_gap_with_spin_orbit_eV": 3.57, "least_direct_gap_with_spin_orbit_eV": 3.74}, "measured": ["The measured band gap is 3.47 eV, an indirect gap, extrapolated to 0 K, by photoluminescence, on bulk crystals, taken here to be of the form with space group R-3m (Klein et al., Journal of Applied Physics, 2012).", "A measured gap includes the effects of vibrations and of spin–orbit coupling, which usually narrow it, and an optical one is lower again by the exciton's binding. Where the gap is indirect, a value that isn't said to be direct or indirect may be the lowest direct gap.", "Measured: band gap 3.37 eV (294 K, photoluminescence).", "Measured: band gap 3.47 eV.", "Measured on B6As (R-3m): smallest direct gap 3.46 eV (film, room-temperature spectroscopic ellipsometry)."], "ground_state": {"method": "r²SCAN", "program": "dft", "energy_above_hull_meV_per_atom": 0, "band_gap_eV": 2.88, "magnetic_order": "none"}, "notes_on_the_results": {"notes": ["On 64 k-points, with the screening and the empty bands cut off at 100 eV, G₀W₀'s gap is an unconverged 3.51 eV. Extrapolating the mesh, from 32 and 64 points, changes that by −0.01 eV. Extrapolating the basis, by runs with harder PAW files and cutoffs of up to 260 eV on a coarser mesh, and by a remainder that is fitted to higher cutoffs in small cells, changes it by +0.07 eV. The numerical error is about ±0.07 eV, mostly from the basis.", "Spin–orbit coupling changes r²SCAN's gap by under 0.02 eV."]}, "run_times": {"this_property": ["G₀W₀@r²SCAN quasiparticle energies with their ground state, 6 runs (14 atoms): from 5 s (4 k-points, 326 bands, 100 eV screening cutoff) to 24 s (4×4×4 k-mesh, 326 bands, 100 eV screening cutoff) on 4 vCPUs (AMD EPYC), summing to 69 s.", "r²SCAN single point with band energies (14 atoms, 80 k-points, bands at 9 k-points): 6 s on 4 vCPUs (AMD EPYC).", "r²SCAN+SOC single point with band energies (14 atoms, 80 k-points, with a search for the band edges over many further k-points): 9 s on 16 vCPUs (AMD EPYC).", "Together these used 7.4 vCPU-minutes."]}}